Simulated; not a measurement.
{"formula": "IrO2", "space_group": "P4_2/mnm", "property": "relaxed structure and ground state", "method": {"name": "PBEsol", "program": "VASP 6.6.1", "in_general": "The crystal is relaxed with density functional theory in VASP, a plane-wave PAW code, using PBEsol, a GGA functional, with spin. DFT starts from a learned potential's guess (PET-MAD or PET-OMat) where that lies near the starting structure, and from the starting structure too where the guess goes far. A few collinear magnetic orders are tried wherever a moment survives, and the relaxation keeps the starting symmetry unless such an order lowers it. All this is at 0 K, for perfectly ordered crystals, without zero-point energy, spin–orbit coupling, a Hubbard U or long-range dispersion forces. VASP gives the energies, forces and stresses, and our own optimiser moves the atoms and the cell, with the stress corrected for the finite cutoff."}, "structure": {"cell": {"a": 4.475, "c": 3.152}, "sites": [["Ir", "2a", 0, 0, 0], ["O", "4f", 0.3086, 0.3086, 0]], "relaxed_in": "PBEsol", "starting_structure": "a measured one from the Crystallography Open Database", "before_relaxation": {"space_group": "P4_2/mnm", "cell": {"a": 4.505, "c": 3.159}, "sites": [["Ir", "2a", 0, 0, 0], ["O", "4f", 0.3077, 0.3077, 0]]}}, "values": {"volume_Å3_per_atom": 10.52, "density_g_per_cm3": 11.8, "formation_energy_eV_per_atom": -0.887, "band_gap_eV": 0.0, "magnetic_order": "none"}, "measured": ["Measured at an unlisted temperature: a = 4.505 Å and c = 3.159 Å (Bolzan et al., Acta Crystallographica B, 1997; COD 2101854). The relaxed volume is 1.6% smaller. In the measured cell, the relaxed fractional coordinates put every atom within 0.01 Å of its measured place."], "notes_on_the_results": {"notes": ["Relaxed IrO₂: space group P4_2/mnm, 6 atoms in the primitive cell, 10.52 Å³ per atom, 11.80 g/cm³", "Neighbours: Ir has 6 O (2 at 1.95 and 4 at 1.99 Å) [IrO₆ octahedron, angles 75 to 105°]. O has 3 Ir (1 at 1.95 and 2 at 1.99 Å). The shortest Ir–Ir distance is 3.15 Å.", "Formation energy: −0.887 eV per atom, from fcc Ir (space group Fm-3m) and O₂ molecules.", "Magnetism: no moments. No lower state came from starting with parallel or opposed spins.", "Band gap (PBEsol): none, so it is a metal. The density of states at the Fermi level, averaged over about 0.1 eV, is 0.46 per eV per atom."]}, "run_times": {"this_calculation": ["VASP, PBEsol single point, 10 runs: from 11 s (6 atoms, 72 k-points, spin-polarised, light settings) to 83 s (12 atoms, 96 k-points, spin-polarised, light settings) on 16 vCPUs, summing to 5.6 min.", "The learned potential PET-OMat, finite-difference Hessian to precondition DFT's relaxation (6 atoms): 9 s on 4 vCPUs (AMD EPYC).", "VASP, PBEsol relaxation (6 atoms, 300 k-points, 3 steps): 34 s on 16 vCPUs (Intel Xeon).", "VASP, PBEsol single point with band energies (6 atoms, 686 k-points, bands at 181 k-points): 39 s on 16 vCPUs (AMD EPYC).", "Together these used 1.8 vCPU-hours."]}}